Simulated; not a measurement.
{"formula": "Ba3Lu2O5Te", "space_group": "P4/mmm", "property": "refractive index and optical absorption", "method": {"name": "r²SCAN by independent particles, moved to HSE06's gap, without excitons, local fields, phonons or spin–orbit coupling", "program": "dft", "known_error": "In our tests on 54 crystals with direct gaps over 1.2 eV, it missed the refractive index measured below the gap by 3% on average, while Abbe numbers were about a quarter too high, and absorption near the edge was often only half the measured."}, "notes": ["If p, d or f levels of Te form a band edge, spin–orbit coupling mixes them, which can brighten a weak or forbidden transition, though not one that parity forbids, and can shrink the spread between polarisations.", "r²SCAN puts lutetium's filled 4f level too high, so it may form the valence top here or mix into it, where a real crystal's doesn't.", "The onsets share the error of HSE06's gap. In our tests on 150 semiconductors to which it gave 1 to 4 eV, HSE06 missed the measured gap by 0.3 eV on average, and was up to about 1 eV too narrow in ionic ones.", "The remaining notes are on the crystal's structure and ground state.", "The gap in r²SCAN is typically 20 to 30% too narrow, by our tests.", "With spin–orbit coupling a gap in r²SCAN is usually too narrow, so it needn't be nearer the real one than the gap without."], "caution": "Some of these results are doubtful; see the notes after them.", "values": {"refractive_index_at_long_wavelengths": 2.15, "electronic_permittivity": 4.64, "refractive_index_at_589_nm": 2.24, "refractive_index_at_589_nm_by_polarisation": {"across c": 2.21, "along c": 2.28}, "birefringence_at_long_wavelengths": 0.053, "birefringence_at_589_nm": 0.062, "abbe_number": 19, "onset_of_direct_absorption_at_1_per_μm_eV": 3.49, "onset_above_band_gap_eV": 0.48, "onset_of_direct_absorption_at_10_per_μm_eV": 4.41, "direct_absorption_at_589_nm_per_μm": 0, "efficiency_of_an_ideal_solar_cell_0.5_μm_thick_by_direct_absorption_percent": 2.0}, "structure": {"cell": {"a": 4.364, "c": 11.771}, "sites": [["Ba", "1a", 0, 0, 0], ["Ba", "2g", 0, 0, 0.3353], ["Lu", "2h", 0.5, 0.5, 0.1756], ["O", "1c", 0.5, 0.5, 0], ["O", "4i", 0, 0.5, 0.197], ["Te", "1d", 0.5, 0.5, 0.5]], "relaxed_in": "r²SCAN", "starting_structure": "a calculated one, made by putting other elements into a structure from the Materials Project or the Crystallography Open Database and relaxing it with the learned potential PET-OMat"}, "ground_state": {"method": "r²SCAN", "program": "dft", "energy_above_hull_meV_per_atom": 0, "magnetic_order": "none"}, "notes_on_the_results": {"notes": ["Every transition is moved up by 0.48 eV, which makes the least direct gap 3.00 eV, as in HSE06. That is also its band gap.", "The transition across r²SCAN's least direct gap, at Γ, is weak: its Kane energy 2|p|²/m is 0.25 eV, as a mean over polarisations (0.38 across c and 0.00 along c). That is summed over the 2 transitions within about 0.03 eV of the lowest. The first transition at that point whose mean Kane energy is 1 eV or more lies 0.53 eV higher.", "Direct absorption that is under 1 per μm, but can still matter in a thick piece, begins at the least direct gap of 3.00 eV.", "Some polarisation reaches 1 per μm at 3.36 eV, and at 3.94 eV all of them do, a spread of 0.58 eV. By axis, it is first reached at 3.36 eV across c and 3.94 eV along c.", "Up to 10 eV, the mean ε₂, smoothed by 0.1 eV, has peaks of 7.4 at 5.5 eV and 6.7 at 6.8 eV.", "Sunlight (AM1.5G) offers 1.9 mA/cm² above the band gap of 3.00 eV, of which a film 500 nm thick on a mirror, with no reflection at its front, absorbs 0.8. With only the radiative loss of a perfect absorber with that gap, a film's efficiency would be 2.0%.", "Spin–orbit coupling, which is left out, narrows the least direct gap by 0.28 eV, and may move the onsets by as much. The Abbe number would be lower, with the edge so near to blue light."]}, "run_times": {"this_property": ["HSE06 single point with band energies (11 atoms, 50 k-points, bands at 3 k-points): 10 s on 16 vCPUs (AMD EPYC).", "r²SCAN single point with independent-particle optics (11 atoms, 100 k-points, 50-point k-mesh for the optics, 132 bands, k·p interpolation between the k-points): 72 s on 4 vCPUs (Intel Xeon).", "r²SCAN single point with independent-particle optics (11 atoms, 100 k-points, 1 k-point for the optics, 46 empty bands): 27 s on 4 vCPUs (Intel Xeon).", "Together these used 9.3 vCPU-minutes."]}}